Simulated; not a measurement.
{"formula": "CsHSO4", "space_group": "P2_1/c", "property": "surface energy and band edges", "of": {"face": "(0 1 0)", "termination": "H, with half a plane of O at 0.36 Å, O at 0.56 Å and CsS at 1.35 Å beneath it as cut"}, "method": {"name": "r²SCAN on a slab, with HSE06 for the band edges that are marked so", "program": "dft", "known_error": "In our tests on ten faces, ionisation energies were on average 0.4 eV off in HSE06 and 0.8 in r²SCAN, and up to 1.1 and 1.7 too low (MgO), and seven faces' affinities 0.3 and 0.4 eV off on average, and up to 0.9 and 1.2; the surface energy is untested."}, "notes": ["The band edges are the crystal's own, and leave out the face's states in the gap.", "The cut isn't flat, but goes round some atoms.", "The cut breaks 10.7 Cs–O (3.11 to 3.21 Å) bonds per nm², besides 7.1 Cs–O (3.66 to 3.72 Å) contacts and 3.6 H···O (1.61 Å) hydrogen bonds, for the two new faces together.", "The slab is bare and stoichiometric. A learned potential (PET-OMat) chose its cut and starting positions, from which r²SCAN relaxed it, with its middle held. A reconstruction may have been missed.", "The remaining notes are on the crystal's structure and ground state.", "The gap in r²SCAN is typically 20 to 30% too narrow, by our tests."], "caution": "Some of these results are doubtful; see the notes after them.", "structure": {"cell": {"a": 7.783, "b": 8.172, "c": 7.732, "beta": 110.61}, "sites": [["Cs", "4e", 0.2147, 0.1292, 0.2088], ["H", "4e", 0.3701, 0.7049, 0.9529], ["S", "4e", 0.2479, 0.6316, 0.2216], ["O", "4e", 0.1025, 0.7507, 0.142], ["O", "4e", 0.1951, 0.0014, 0.8167], ["O", "4e", 0.3323, 0.5729, 0.0901], ["O", "4e", 0.4134, 0.727, 0.368]], "relaxed_in": "r²SCAN", "starting_structure": "a measured one from the Crystallography Open Database", "slab": {"atoms": 84, "thickness_A": 24.5, "surface_cell": {"a": 7.73, "b": 7.78, "gamma": 110.6}}}, "values": {"surface_energy_J_per_m2": 0.22, "ionisation_energy_eV": 6.51, "electron_affinity_eV": 0.23, "ionisation_energy_hse06_eV": 7.37, "electron_affinity_hse06_eV": -0.01, "filled_surface_states_above_valence_top_eV": 0.18, "tensile_surface_stress_averaged_over_directions_N_per_m": 0.2, "outer_atoms_move_out_from_slab_middle_A": {"H": 0.18}}, "ground_state": {"method": "r²SCAN", "program": "dft", "energy_above_hull_meV_per_atom": 0, "magnetic_order": "none"}, "notes_on_the_results": {"notes": ["The gap is wider than any in our tests, so the band edges may be off by more than in those.", "Another cut of this face gives 0.18 J/m²."]}, "run_times": {"this_property": ["The learned potential PET-OMat, first guess at the structure, which DFT may not use (28 atoms): 16 s on 4 vCPUs (AMD EPYC).", "The learned potential PET-OMat, screening and relaxations of candidate slabs, 3 runs (at most 128 atoms): from 3.2 min (1 face) to 15 min (14 faces) on 16 vCPUs, summing to 24 min.", "r²SCAN relaxation in a fixed cell, 10 runs (cell with vacuum): from 22 s (56 atoms, 6 k-points, 5 steps) to 59 s (84 atoms, 9 k-points, 9 steps) on 16 vCPUs, summing to 6.3 min.", "r²SCAN single point, 15 runs (cell with vacuum): from 12 s (56 atoms, 4 k-points) to 39 s (84 atoms, 9 k-points) on 16 vCPUs, summing to 5.0 min.", "r²SCAN single point, 3 runs (28 atoms): from 12 s to 16 s (both of those: 36 k-points) on 4 vCPUs (AMD EPYC), summing to 40 s.", "r²SCAN single point with band energies, 5 runs (84 atoms, 9 k-points, cell with vacuum): from 44 s (bands at 16 k-points) to 84 s (bands at 20 k-points) on 16 vCPUs (AMD EPYC), summing to 4.6 min.", "r²SCAN single point with band energies (28 atoms, 20 k-points, bands at 1 k-point): 10 s on 4 vCPUs (AMD EPYC).", "HSE06 single point, 6 runs: from 18 s (28 atoms, 20 k-points) to 63 s (56 atoms, 4 k-points, cell with vacuum) on 16 vCPUs (AMD EPYC), summing to 4.7 min.", "Together these used 12 vCPU-hours.", "These runs were for 5 cuts of its faces together."]}}